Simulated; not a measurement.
{"formula": "Zn(H2PO2)2", "space_group": "Pmma", "property": "orbital make-up of the electronic states", "method": {"name": "r²SCAN+rVV10, with Löwdin's projections of the states", "program": "our DFT code", "known_error": "In our tests on 61 crystals, our DFT code and VASP agreed within 0.05 eV on a centre and 1 point on a share nine times in ten, but another choice of orbitals often changes a share by 10 to 60% of itself, and typically moves a centre by 0.1 eV, or by 0.3 for an early metal's d and 0.7 for a metal's p."}, "notes": ["Our DFT code projects the states on free atoms' orbitals, made orthogonal by Löwdin's method, and our own script averages over energy, so counts and shares are approximate.", "A shell's centre is the mean energy of the middle 80% of its filled states, over all its element's atoms, and its marks are the means around their 10% and 90% points. Its count includes its share of the bonds, so a formally empty shell has one too.", "What a shell has below the lowest energy that is counted, as in the 2s bands of N, O and F, is left out, so its count can be short.", "In our tests against measurement (in arXiv:1505.05245 and arXiv:2007.11150), r²SCAN put the d states of Zn and Cd 1.6 to 3.2 eV too high.", "Energies are from the valence-band top, and states are counted down to −12 eV, or −17 for Zn 3d. A shell may have gaps between its marks, so its centre is a mean and needn't be a level. Weight in a distant band can pull a mark far out, and the centre too.", "The shares of the highest filled and the lowest empty state are means over any states that are degenerate with them. Those within 0.3 eV can differ, since a flatter band nearby can outweigh that state.", "The remaining notes are on the crystal's structure and ground state.", "The gap in r²SCAN+rVV10 is typically 20 to 30% too narrow, by our tests."], "caution": "Some of these results are doubtful; see the notes after them.", "structure": {"cell": {"a": 6.372, "b": 5.358, "c": 7.234}, "sites": [["Zn", "2a", 0, 0, 0], ["H", "4j", 0.0736, 0.5, 0.2624], ["H", "4k", 0.25, 0.2074, 0.5], ["P", "2e", 0.25, 0, 0.6196], ["P", "2f", 0.25, 0.5, 0.1456], ["O", "4i", 0.0461, 0, 0.7271], ["O", "4k", 0.25, 0.2612, 0.0318]], "relaxed_in": "r²SCAN+rVV10", "starting_structure": "a calculated one from the Materials Project"}, "values": {"filled_shells": {"Zn 3d": {"electrons_per_atom": 10.0, "centre_eV": -3.62, "lower_mark_eV": -5.2, "upper_mark_eV": -1.5}, "H 1s": {"electrons_per_atom": 1.0, "centre_eV": -4.19, "lower_mark_eV": -9.1, "upper_mark_eV": -0.4}, "P 3p": {"electrons_per_atom": 1.9, "centre_eV": -5.19, "lower_mark_eV": -7.6, "upper_mark_eV": -2.9}, "O 2p": {"electrons_per_atom": 5.1, "centre_eV": -2.75, "lower_mark_eV": -6.3, "upper_mark_eV": -0.5}}, "shares_within_0.3_eV_of_the_valence_band_top_percent": {"O 2p": 68, "H 1s": 20, "Zn 3d": 7, "P 3p": 1, "the rest": 3}, "shares_within_0.3_eV_of_the_conduction_band_bottom_percent": {"H 1s": 21, "P 3p": 19, "O 2p": 4, "the rest": 56}, "shares_of_the_highest_filled_state_percent": {"O 2p": 73, "Zn 3d": 16, "H 1s": 8, "P 3p": 1, "the rest": 2}, "shares_of_the_lowest_empty_state_percent": {"H 1s": 21, "P 3p": 18, "O 2p": 3, "the rest": 58}}, "ground_state": {"method": "r²SCAN+rVV10", "program": "our DFT code", "energy_above_hull_meV_per_atom": 47, "magnetic_order": "none"}, "notes_on_the_results": {"notes": ["The rest of the states lies in shells that aren't named, such as most elements' outer s, or in no orbital, as between the atoms. At the conduction-band bottom it is so large that the named shells are a poor description. Most metals' empty p shells aren't projected on, so their neighbours' counts and shares take in part of that weight."]}, "run_times": {"this_property": ["Our DFT code, r²SCAN+rVV10 single point with density of states (22 atoms, 80 k-points, 792-point k-mesh for the density of states): 18 s on 16 vCPUs (AMD EPYC)."]}}